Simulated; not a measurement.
{"formula": "EuF3", "space_group": "Pnma", "property": "Mössbauer parameters", "of": {"nucleus": "151Eu"}, "method": {"name": "r²SCAN", "program": "dft", "known_error": "In our tests its isomer shifts missed 26 measured ones by 1.3 mm/s on average, of a range of 14."}, "notes": ["The parameters are for atoms at rest. Velocities are for the γ ray of 21.54 keV. The coupling is eQVzz, for the ground level's tabulated quadrupole moment Q of +903 mb (Stone, IAEA, INDC(NDS)-0833, 2021).", "The isomer shift is against EuF₃, from the density at the nucleus by a straight line that is fitted to the measured shifts of 26 sites. It spreads the shifts of Eu(II) about half as widely again as they are measured. For Eu(III) it has held only in oxides and a fluoride. Beside Cl and Br, r²SCAN left that ion partly divalent, and its shift 4 mm/s too low. We haven't compared this nucleus's calculated couplings with measured ones.", "Spin–orbit coupling is left out, which can move the gradients at and beside Eu. In our tests it moved some heavy elements' by next to nothing, and Bi's in Bi₂Se₃ by over half.", "The gradients are those of the magnetic state, whose order, uneven filling of the orbitals or slight distortion can give a site a gradient or an asymmetry that the structure's symmetry forbids.", "The line was fitted to shifts from −13.6 to +0.8 mm/s, so one outside that range may be further off.", "The remaining notes are on the crystal's structure and ground state.", "r²SCAN puts Eu's filled 4f levels too high, which narrows the gap of a compound of divalent Eu or closes it, and its volume can be 5% too small. It also binds trivalent Eu too weakly, by about 0.6 eV for each Eu atom beyond its usual error, in our test against measurement.", "Beside the open 4f shell of trivalent Ce, Eu or Yb, the gap in r²SCAN usually opens at the 4f levels, and was 4 to 8 times too narrow in our tests on five oxides.", "r²SCAN can choose the wrong magnetic order, or give one to a crystal that really has none."], "caution": "The crystal's structure or ground state is in some doubt; see the notes after the results.", "structure": {"cell": {"a": 6.64, "b": 7.017, "c": 4.368}, "sites": [["Eu", "4c", 0.133, 0.25, 0.0642], ["F", "4c", 0.4817, 0.25, 0.9267], ["F", "8d", 0.1652, 0.5657, 0.8961]], "relaxed_in": "r²SCAN", "starting_structure": "a measured one from the Crystallography Open Database"}, "values": {"sites": {"Eu": {"isomer_shift_mm_per_s": 1.8, "quadrupole_coupling_mm_per_s": null}}}, "ground_state": {"method": "r²SCAN", "program": "dft", "energy_above_hull_meV_per_atom": 0, "magnetic_order": "ferromagnetic", "kind_of_order_is_decided_in_this_method": false}, "notes_on_the_results": {"notes": ["At Eu the calculation gives a quadrupole coupling eQVzz of +12.12 mm/s, from Vzz = +9.64 towards a neighbouring F and η = 0.27, with Vzz in 10²¹ V/m².", "No quadrupole coupling is given as a value, since the f shell isn't half full, and this calculation can't be relied on for which of its orbitals are filled.", "No hyperfine field is given, since in our tests at Eu and Gd its contact part was 3 to 8 times the whole measured field.", "The remaining notes are on the crystal's structure and ground state.", "Its Eu has a moment of about 6 μB, which marks it as trivalent, or nearly so. The real trivalent ion has no moment in its ground state, since its orbital moment, which is left out here, cancels its spin. r²SCAN also puts its one empty majority-spin 4f level at or just above the Fermi level, which closes any real gap or makes it far too narrow.", "The magnetic order is undecided, since the lowest states are too close to rank with confidence.", "The gap depends on the order: in r²SCAN and on the same k-points, another state, with opposed spins and no net moment, has a gap that is 0.08 eV wider.", "A distortion to a lower symmetry strains the crystal by up to 0.4% and shifts atoms by up to 0.03 Å, which is averaged out in the structure that is given."]}, "run_times": {"this_property": ["r²SCAN single point with electric field gradients (32 atoms, 90 k-points, spin-polarised): 1.8 min on 16 vCPUs (AMD EPYC)."]}}